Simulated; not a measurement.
{"formula": "La2ZnO4", "space_group": "Pnma", "property": "orbital make-up of the electronic states", "method": {"name": "r²SCAN, with Löwdin's projections of the states", "program": "our DFT code", "known_error": "In our tests on 61 crystals, our DFT code and VASP agreed within 0.05 eV on a centre and 1 point on a share nine times in ten, but another choice of orbitals often changes a share by 10 to 60% of itself, and typically moves a centre by 0.1 eV, or by 0.3 for an early metal's d and 0.7 for a metal's p."}, "notes": ["Our DFT code projects the states on free atoms' orbitals, made orthogonal by Löwdin's method, and our own script averages over energy, so counts and shares are approximate.", "A shell's centre is the mean energy of the middle 80% of its filled states, over all its element's atoms, and its marks are the means around their 10% and 90% points. Its count includes its share of the bonds, so a formally empty shell has one too.", "What a shell has below the lowest energy that is counted, as in the 2s bands of N, O and F, is left out, so its count can be short.", "In our tests against measurement (in arXiv:1505.05245 and arXiv:2007.11150), r²SCAN put the d states of Zn and Cd 1.6 to 3.2 eV too high.", "Energies are from the valence-band top, and states are counted down to −12 eV, or −17 for Zn 3d. A shell may have gaps between its marks, so its centre is a mean and needn't be a level. Weight in a distant band can pull a mark far out, and the centre too.", "The shares of the highest filled and the lowest empty state are means over any states that are degenerate with them. Those within 0.3 eV can differ, since a flatter band nearby can outweigh that state.", "The d shell of La is wide enough to take in part of the neighbours' states, so its weight in the filled states can be too high.", "The f shell of La is empty in the free atom, so its count is mixed in from other states, and its weight in the filled states depends much on the projection.", "The remaining notes are on the crystal's structure and ground state.", "The gap in r²SCAN is typically 20 to 30% too narrow, by our tests."], "caution": "Some of these results are doubtful; see the notes after them.", "values": {"filled_shells": {"La 5d": {"electrons_per_atom": 1.1, "centre_eV": -1.95, "lower_mark_eV": -3.5, "upper_mark_eV": -0.8}, "La 4f": {"electrons_per_atom": 0.2, "centre_eV": -1.02, "lower_mark_eV": -2.4, "upper_mark_eV": -0.3}, "Zn 3d": {"electrons_per_atom": 9.9, "centre_eV": -5.02, "lower_mark_eV": -5.3, "upper_mark_eV": -2.9}, "O 2p": {"electrons_per_atom": 4.9, "centre_eV": -1.5, "lower_mark_eV": -3.5, "upper_mark_eV": -0.4}}, "shares_within_0.3_eV_of_the_valence_band_top_percent": {"O 2p": 80, "Zn 3d": 11, "La 4f": 3, "La 5d": 2, "the rest": 4}, "shares_within_0.3_eV_of_the_conduction_band_bottom_percent": {"O 2p": 16, "La 5d": 7, "Zn 3d": 2, "La 4f": 2, "the rest": 73}, "shares_of_the_highest_filled_state_percent": {"O 2p": 81, "Zn 3d": 11, "La 4f": 3, "La 5d": 1, "the rest": 4}, "shares_of_the_lowest_empty_state_percent": {"O 2p": 14, "La 5d": 5, "Zn 3d": 2, "La 4f": 1, "the rest": 77}}, "structure": {"cell": {"a": 11.389, "b": 3.835, "c": 11.044}, "sites": [["La", "4c", 0.0972, 0.25, 0.1935], ["La", "4c", 0.113, 0.25, 0.5931], ["Zn", "4c", 0.1896, 0.25, 0.8838], ["O", "4c", 0.0177, 0.25, 0.3932], ["O", "4c", 0.0339, 0.25, 0.8268], ["O", "4c", 0.2535, 0.25, 0.0368], ["O", "4c", 0.2799, 0.25, 0.7403]], "relaxed_in": "r²SCAN", "starting_structure": "a calculated one from the Materials Project"}, "ground_state": {"method": "r²SCAN", "program": "our DFT code", "energy_above_hull_meV_per_atom": 37, "magnetic_order": "none"}, "notes_on_the_results": {"notes": ["The rest of the states lies in shells that aren't named, such as most elements' outer s, or in no orbital, as between the atoms. At the conduction-band bottom it is so large that the named shells are a poor description. Most metals' empty p shells aren't projected on, so their neighbours' counts and shares take in part of that weight."]}, "run_times": {"this_property": ["Our DFT code, r²SCAN single point with density of states (28 atoms, 63 k-points, 375-point k-mesh for the density of states): 53 s on 16 vCPUs (AMD EPYC)."]}}